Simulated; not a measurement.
{"material": "Hf0.25Zr0.75O2 with uncompensated vacancies on 6.25% of the O sites, stress-free", "wanted": "its permittivity, stiffness and piezoelectric constants", "series": ["Hf0.25Zr0.75O2 with n uncompensated anion vacancies, in a cell of 32 formula units, stress-free: the number n changes", "Fluorite oxides with 4 uncompensated anion vacancies, in a cell of 32 formula units, stress-free: the host changes"], "method": "Plane-wave PAW DFT in our DFT code, at 0 K, in a neutral periodic cell of 32 formula units, Zr24Hf8O60, with a smooth cutoff centred at 570 eV (510 in HSE06). Structures were searched with the learned potential PET-MAD, and relaxed on the forces of r²SCAN+rVV10. The cations are in one fixed quasi-random arrangement. Vacancies and guest anions are on the lowest sites that a search of each stress-free phase found. The search for the tetragonal phase leans against forms in which Hf and Zr lose their eighth bond, so such a form can lie lower. The cell's edges are relaxed and its angles held, but for the monoclinic one. Values in r²SCAN, PBEsol, LDA and HSE06 are each relaxed again in that functional, on its own lattice. Gaps are between the last filled and the first empty level on four k-points that include Γ, after a search for lower electronic states. Optical permittivities and Born charges are by perturbation theory, on k-points that our DFT code refines. The ions' harmonic response, the stiffness and the Berry phases are by finite differences on the k-point (¼, ¼, ¼), and in HSE06 on those four points.", "definitions": "Permittivities are relative and at fixed strain, stiffnesses are at fixed field, and piezoelectric constants are the proper ones. All are those of one domain, with no part from moving walls, hopping defects or a change of phase. Axes 1, 2 and 3 are x, y and z, which lie along or near each cell's a, b and c. In the polar phase a is the long axis, and c points along the polarisation as counted from the fluorite structure. The tetragonal phase has a cell like the fluorite's, and its fourfold axis is that of its largest shift, which is usually a. d33f is along c, with the plane across it clamped. A mean is a third of the trace. The effective polar frequency is that at which one vibration with all the Born charges' strength would give the ions' part of the permittivity. The shifts are means along axis 3, for a field or a strain along it, and linearity is tested only there. Coordinations are Hoppe's effective ones.", "known_errors": ["Mean errors of r²SCAN+rVV10 against measurements at room temperature, with marks that were set beforehand: monoclinic and polar fluorites' static permittivity, 17% on 4 values (mark 25%); bulk yttria-stabilised zirconia's static permittivity, 21% on 4 values (mark 20%) and 44% on 1 change with doping, which misses; doped tetragonal and cubic films' static permittivity, 41% on 6 values (mark 25%), which misses; yttria-stabilised zirconia's optical permittivity, 9% on 1 value (mark 10%).", "For HfO2 and its alloys alone, the sizes were off by these amounts: static permittivity −31 to +145% (8 values).", "For ZrO2 and its alloys alone, the sizes were off by these amounts: static permittivity −11 to +27% (6 values); optical permittivity +9% (1 value).", "Laboratories differ by up to about half on these permittivities. Stiffnesses, piezoelectric constants, strained films and uncompensated vacancies weren't checked against measurements.", "Against denser k-meshes, in one or two doped cells, the semilocal permittivities, stiffnesses and e33 moved by 0.2% at most, and the shears' e by under 2%, but the one k-point splits tetragonal HfO2's two equal principal values by up to 6%.", "In 16 polar cells VASP, along our DFT code's patterns of shifts, differed on average by 2.9% in the ions' part of ε33, 3.7% in e33 and 0.6% in C33.", "In 3 doped hafnias, the standard deviation between two or three quasi-random arrangements was 0 to 2% in the monoclinic phase's mean static permittivity, 1 to 5% in the polar one's, 18 to 39% in the tetragonal one's and 7 to 43% in e33.", "In 5 doped zirconias, the standard deviation between two or three quasi-random arrangements was 0 to 1% in the monoclinic phase's mean static permittivity, 1 to 10% in the polar one's, 2 to 7% in the tetragonal one's and 3 to 32% in e33."], "doubts": ["Some of these results are doubtful; see the notes after them."], "phases": {"polar orthorhombic (Pca2₁)": {"mean_static_permittivity": {"r²SCAN+rVV10": 24.5, "r²SCAN": 25.2, "PBEsol": 25.8, "LDA": 24.4, "HSE06": 24.0}, "static_permittivity_11_22_33": {"r²SCAN+rVV10": [21.3, 25.8, 26.4], "r²SCAN": [21.7, 26.7, 27.2], "PBEsol": [22.6, 27.6, 27.2], "LDA": [21.5, 26.0, 25.7], "HSE06": [20.6, 25.5, 26.0]}, "mean_optical_permittivity": {"r²SCAN+rVV10": 6.03, "r²SCAN": 6.01, "PBEsol": 6.73, "LDA": 6.78, "HSE06": 5.49}, "e33_C_per_m2": {"r²SCAN+rVV10": -2.17, "r²SCAN": -1.94, "PBEsol": -2.06, "LDA": -2.34, "HSE06": -1.84}, "e31_C_per_m2": {"r²SCAN+rVV10": -1.37, "r²SCAN": -1.54, "PBEsol": -1.25, "LDA": -1.04, "HSE06": -1.6}, "e32_C_per_m2": {"r²SCAN+rVV10": -1.73, "r²SCAN": -1.7, "PBEsol": -1.63, "LDA": -1.6, "HSE06": -1.63}, "e15_C_per_m2": {"r²SCAN+rVV10": -0.21, "r²SCAN": -0.25, "PBEsol": -0.22, "LDA": -0.17, "HSE06": -0.26}, "e24_C_per_m2": {"r²SCAN+rVV10": 0.63, "r²SCAN": 0.63, "PBEsol": 0.68, "LDA": 0.69, "HSE06": 0.56}, "d33_pm_per_V": {"r²SCAN+rVV10": -5.5, "r²SCAN": -4.4, "PBEsol": -5.5, "LDA": -6.9, "HSE06": -3.8}, "d31_pm_per_V": {"r²SCAN+rVV10": -1.0, "r²SCAN": -2.1, "PBEsol": -0.8, "LDA": 0.5, "HSE06": -2.6}, "d32_pm_per_V": {"r²SCAN+rVV10": -2.6, "r²SCAN": -2.5, "PBEsol": -2.6, "LDA": -2.4, "HSE06": -2.2}, "d15_pm_per_V": {"r²SCAN+rVV10": -2.3, "r²SCAN": -2.9, "PBEsol": -2.5, "LDA": -1.8, "HSE06": -3.0}, "d24_pm_per_V": {"r²SCAN+rVV10": 7.3, "r²SCAN": 7.5, "PBEsol": 8.5, "LDA": 8.2, "HSE06": 6.4}, "d33f_pm_per_V": {"r²SCAN+rVV10": -6.8, "r²SCAN": -5.9, "PBEsol": -6.73, "LDA": -7.64, "HSE06": -5.34}, "C11_C22_C33_GPa": {"r²SCAN+rVV10": [366, 361, 320], "r²SCAN": [350, 361, 330], "PBEsol": [354, 346, 307], "LDA": [382, 361, 307], "HSE06": [351, 374, 346]}, "C23_C13_C12_GPa": {"r²SCAN+rVV10": [116, 109, 150], "r²SCAN": [117, 104, 141], "PBEsol": [115, 110, 149], "LDA": [121, 123, 166], "HSE06": [120, 102, 139]}, "C44_C55_C66_GPa": {"r²SCAN+rVV10": [86, 91, 127], "r²SCAN": [84, 85, 122], "PBEsol": [80, 86, 121], "LDA": [85, 94, 130], "HSE06": [88, 85, 124]}, "Hill_bulk_and_shear_moduli_GPa": {"r²SCAN+rVV10": [198, 104], "r²SCAN": [195, 102], "PBEsol": [194, 98], "LDA": [205, 103], "HSE06": [199, 105]}, "gap_eV": {"r²SCAN+rVV10": 1.11, "r²SCAN": 1.09, "PBEsol": 0.85, "LDA": 0.83, "HSE06": 1.6}, "lattice_constants_A": {"r²SCAN+rVV10": [5.254, 5.053, 5.043], "r²SCAN": [5.267, 5.064, 5.061], "PBEsol": [5.242, 5.045, 5.032], "LDA": [5.2, 5.009, 4.988], "HSE06": [5.253, 5.053, 5.053]}, "what_explains_them_in_r²SCAN+rVV10": {"volume_per_cation_site_A3": 33.47, "density_g_per_cm3": 7.096, "by_element": {"Hf": {"coordination": 6.7, "bond_A": 2.129, "bader_charge_e": 2.71, "mean_born_charge_e": 5.49, "shift_against_O_pm_per_MV_per_cm": 0.76, "shift_against_O_pm_per_percent_of_strain": -1.41}, "Zr": {"coordination": 6.2, "bond_A": 2.141, "bader_charge_e": 2.49, "mean_born_charge_e": 5.05, "shift_against_O_pm_per_MV_per_cm": 0.87, "shift_against_O_pm_per_percent_of_strain": -1.51}, "O": {"coordination": 3.4, "bond_A": 2.136, "bader_charge_e": -1.36, "mean_born_charge_e": -2.75}}, "largest_shear_stress_that_the_held_shape_leaves_GPa": 0.3, "anions'_mean_polar_shift_A": 0.308, "vacancies'_and_guest_anions'_sites": [{"what": "anion vacancy", "bonded_sites": ["Hf", "Zr", "Zr", "Zr"], "nearest_vacancy_A": 2.8}, {"what": "anion vacancy", "bonded_sites": ["Zr", "Zr", "Zr", "Zr"], "nearest_vacancy_A": 4.2}, {"what": "anion vacancy", "bonded_sites": ["Zr", "Zr", "Zr", "Zr"], "nearest_vacancy_A": 3.5}, {"what": "anion vacancy", "bonded_sites": ["Zr", "Zr", "Zr"], "nearest_vacancy_A": 2.8}], "effective_polar_frequency_per_cm": 316, "ions'_part_of_the_permittivity_33": {"linear": 20.4, "between fields of ±1 MV/cm": 20.4}, "with_the_ions_clamped": {"e33_C_per_m2": 0.64, "C33_GPa": 399}, "ions'_part_of_e33_C_per_m2": {"linear": -2.81, "between strains of ±0.5%": -2.81}}}, "tetragonal (P4₂/nmc)": {"mean_static_permittivity": {"r²SCAN+rVV10": 51.7, "r²SCAN": 60.0, "PBEsol": 56.8, "LDA": 45.1, "HSE06": 52.7}, "static_permittivity's_principal_values": {"r²SCAN+rVV10": [19.2, 66.2, 69.8], "r²SCAN": [19.3, 76.1, 84.5], "PBEsol": [20.9, 72.5, 77.0], "LDA": [21.0, 55.1, 59.3], "HSE06": [19.4, 66.1, 72.6]}, "mean_optical_permittivity": {"r²SCAN+rVV10": 5.98, "r²SCAN": 5.92, "PBEsol": 6.69, "LDA": 6.87, "HSE06": 5.47}, "Hill_bulk_and_shear_moduli_GPa": {"r²SCAN+rVV10": [195, 69]}, "gap_eV": {"r²SCAN+rVV10": 0.98, "r²SCAN": 1.01, "PBEsol": 0.73, "LDA": 0.65, "HSE06": 1.55}, "lattice_constants_A": {"r²SCAN+rVV10": [5.169, 5.069, 5.06], "r²SCAN": [5.194, 5.081, 5.071], "PBEsol": [5.148, 5.061, 5.05], "LDA": [5.088, 5.022, 5.012], "HSE06": [5.173, 5.067, 5.058]}, "share_of_Hf_and_Zr_with_eight_bonds_of_those_that_vacancies_allow": {"r²SCAN+rVV10": 1.0, "r²SCAN": 1.0, "PBEsol": 1.0, "LDA": 1.0, "HSE06": 1.0}, "what_explains_them_in_r²SCAN+rVV10": {"volume_per_cation_site_A3": 33.15, "density_g_per_cm3": 7.165, "by_element": {"Hf": {"coordination": 6.5, "bond_A": 2.136, "bader_charge_e": 2.73, "mean_born_charge_e": 5.53, "shift_against_O_pm_per_MV_per_cm": 2.72}, "Zr": {"coordination": 6.3, "bond_A": 2.155, "bader_charge_e": 2.5, "mean_born_charge_e": 5.11, "shift_against_O_pm_per_MV_per_cm": 2.52}, "O": {"coordination": 3.4, "bond_A": 2.149, "bader_charge_e": -1.36, "mean_born_charge_e": -2.78}}, "largest_shear_stress_that_the_held_shape_leaves_GPa": 0.2, "anions'_mean_tetragonal_shift_along_a_b_c_A": [0.26, 0.01, 0.01], "vacancies'_and_guest_anions'_sites": [{"what": "anion vacancy", "bonded_sites": ["Zr", "Zr", "Zr", "Zr"], "nearest_vacancy_A": 5.7}, {"what": "anion vacancy", "bonded_sites": ["Hf", "Zr", "Zr", "Zr"], "nearest_vacancy_A": 4.4}, {"what": "anion vacancy", "bonded_sites": ["Zr", "Zr", "Zr", "Zr"], "nearest_vacancy_A": 2.6}, {"what": "anion vacancy", "bonded_sites": ["Zr", "Zr", "Zr", "Zr"], "nearest_vacancy_A": 2.6}], "effective_polar_frequency_per_cm": 201, "ions'_part_of_the_permittivity_33": {"linear": 63.4, "between fields of ±1 MV/cm": 63.3}}}, "monoclinic (P2₁/c)": {"mean_static_permittivity": {"r²SCAN+rVV10": 19.9, "r²SCAN": 20.2, "PBEsol": 21.3, "LDA": 20.5, "HSE06": 19.1}, "static_permittivity's_principal_values": {"r²SCAN+rVV10": [16.2, 20.9, 22.8], "r²SCAN": [16.4, 21.1, 23.1], "PBEsol": [17.2, 22.1, 24.6], "LDA": [16.5, 21.2, 23.7], "HSE06": [15.9, 19.7, 21.7]}, "mean_optical_permittivity": {"r²SCAN+rVV10": 5.95, "r²SCAN": 5.92, "PBEsol": 6.72, "LDA": 6.81, "HSE06": 5.38}, "Hill_bulk_and_shear_moduli_GPa": {"r²SCAN+rVV10": [158, 91]}, "gap_eV": {"r²SCAN+rVV10": 0.9, "r²SCAN": 0.9, "PBEsol": 0.62, "LDA": 0.59, "HSE06": 1.39}, "lattice_constants_A": {"r²SCAN+rVV10": [5.25, 5.102, 5.222], "r²SCAN": [5.295, 5.129, 5.215], "PBEsol": [5.258, 5.102, 5.206], "LDA": [5.197, 5.056, 5.176], "HSE06": [5.295, 5.131, 5.191]}, "what_explains_them_in_r²SCAN+rVV10": {"angles_deg": [90.0, 90.0, 98.8], "volume_per_cation_site_A3": 34.56, "density_g_per_cm3": 6.872, "by_element": {"Hf": {"coordination": 6.8, "bond_A": 2.129, "bader_charge_e": 2.72, "mean_born_charge_e": 5.48, "shift_against_O_pm_per_MV_per_cm": 0.53}, "Zr": {"coordination": 6.2, "bond_A": 2.136, "bader_charge_e": 2.48, "mean_born_charge_e": 4.94, "shift_against_O_pm_per_MV_per_cm": 0.53}, "O": {"coordination": 3.4, "bond_A": 2.135, "bader_charge_e": -1.35, "mean_born_charge_e": -2.71}}, "vacancies'_and_guest_anions'_sites": [{"what": "anion vacancy", "bonded_sites": ["Zr", "Zr", "Zr", "Zr"], "nearest_vacancy_A": 4.2}, {"what": "anion vacancy", "bonded_sites": ["Zr", "Zr", "Zr"], "nearest_vacancy_A": 2.8}, {"what": "anion vacancy", "bonded_sites": ["Zr", "Zr", "Zr", "Zr"], "nearest_vacancy_A": 2.9}, {"what": "anion vacancy", "bonded_sites": ["Zr", "Zr", "Zr"], "nearest_vacancy_A": 2.8}], "effective_polar_frequency_per_cm": 356, "ions'_part_of_the_permittivity_33": {"linear": 14.6, "between fields of ±1 MV/cm": 14.6}}}}, "changes": {"from": "Hf0.25Zr0.75O2, stress-free", "the polar phase's mean static permittivity": {"r²SCAN+rVV10": 0.6, "r²SCAN": 0.5, "PBEsol": 0.5, "LDA": 0.8, "HSE06": 0.3, "methods_agree_on_the_sign": "yes"}, "the polar phase's e33, in C/m²": {"r²SCAN+rVV10": -0.58, "r²SCAN": -0.51, "PBEsol": -0.56, "LDA": -0.65, "HSE06": -0.46, "methods_agree_on_the_sign": "yes"}, "the polar phase's d33 with its plane clamped, in pm/V": {"r²SCAN+rVV10": -2.65, "r²SCAN": -2.21, "PBEsol": -2.68, "LDA": -3.19, "HSE06": -1.91, "methods_agree_on_the_sign": "yes"}, "the tetragonal phase's mean static permittivity": {"r²SCAN+rVV10": -1.8, "r²SCAN": -5.2, "PBEsol": 0.2, "LDA": 2.3, "HSE06": -4.2, "methods_agree_on_the_sign": "no"}, "the monoclinic phase's mean static permittivity": {"r²SCAN+rVV10": 0.8, "r²SCAN": 0.7, "PBEsol": 1.3, "LDA": 1.5, "HSE06": 0.4, "methods_agree_on_the_sign": "yes"}}, "r²SCAN+rVV10_structure_of_the_polar_phase": {"cell_A": [[10.508, 0.0, 0.0], [0.0, 10.105, 0.0], [0.0, 0.0, 10.087]], "fractional_positions": {"Hf": "0.9844 0.9901 0.9999; 0.0166 0.7585 0.2498; 0.7333 0.2558 0.4977; 0.5165 0.7603 0.7498; 0.5155 0.7581 0.2493; 0.4825 0.4912 0.0013; 0.2656 0.9900 0.2485; 0.2342 0.7589 0.0004", "Zr": "0.9848 0.9923 0.5003; 0.0154 0.7583 0.7503; 0.9862 0.4904 0.0005; 0.9855 0.4878 0.5050; 0.0134 0.2632 0.7546; 0.0166 0.2571 0.2539; 0.7673 0.9914 0.7519; 0.7661 0.9891 0.2487; 0.7340 0.7569 0.9996; 0.7346 0.7578 0.5010; 0.7659 0.4923 0.7486; 0.7664 0.4919 0.2502; 0.7342 0.2590 0.9996; 0.4833 0.9897 0.9993; 0.4835 0.9903 0.5003; 0.4844 0.4929 0.4972; 0.5167 0.2588 0.7490; 0.5164 0.2561 0.2475; 0.2634 0.9948 0.7497; 0.2333 0.7604 0.4995; 0.2690 0.4948 0.7487; 0.2642 0.4934 0.2511; 0.2319 0.2575 0.0000; 0.2349 0.2610 0.4969", "O": "0.8681 0.8540 0.8754; 0.8825 0.8553 0.6242; 0.8682 0.8554 0.3750; 0.8839 0.8540 0.1248; 0.9398 0.5854 0.8150; 0.8163 0.5852 0.5656; 0.9338 0.5895 0.3133; 0.8141 0.5854 0.0633; 0.8671 0.3539 0.8678; 0.8647 0.3574 0.3808; 0.8828 0.3527 0.1253; 0.9379 0.0853 0.8170; 0.8215 0.0938 0.5709; 0.9350 0.0881 0.3180; 0.8151 0.0864 0.0647; 0.6166 0.8950 0.8744; 0.6338 0.8955 0.6246; 0.6164 0.8931 0.3744; 0.6315 0.8926 0.1252; 0.6872 0.6659 0.8145; 0.5652 0.6625 0.5690; 0.6820 0.6595 0.3183; 0.5652 0.6596 0.0685; 0.6147 0.3952 0.8749; 0.6410 0.3898 0.6237; 0.6112 0.3897 0.3745; 0.6324 0.3952 0.1237; 0.6845 0.1613 0.8171; 0.5666 0.1588 0.5673; 0.6872 0.1594 0.3168; 0.5655 0.1607 0.0649; 0.3667 0.8541 0.8742; 0.3826 0.8557 0.6252; 0.3678 0.8548 0.3729; 0.3821 0.8532 0.1252; 0.4389 0.5895 0.8166; 0.3146 0.5898 0.5653; 0.4339 0.5868 0.3159; 0.3170 0.5898 0.0635; 0.3630 0.3583 0.8752; 0.3862 0.3546 0.6169; 0.3820 0.3558 0.1310; 0.4337 0.0900 0.8164; 0.3111 0.0884 0.5652; 0.4329 0.0899 0.3185; 0.3147 0.0853 0.0666; 0.1179 0.8946 0.8752; 0.1306 0.8991 0.6238; 0.1177 0.8982 0.3733; 0.1331 0.8944 0.1245; 0.1844 0.6588 0.8211; 0.0665 0.6627 0.5682; 0.1845 0.6659 0.3161; 0.0656 0.6622 0.0678; 0.1317 0.3922 0.6324; 0.1212 0.3978 0.3728; 0.1320 0.3965 0.1157; 0.1844 0.1673 0.8150; 0.1897 0.1641 0.3135; 0.0654 0.1575 0.0702"}}, "notes_on_the_results": {"doubts": ["In LDA the monoclinic phase's gap is under 0.6 eV, where a functional's error in the gap can weigh heavily on the responses."]}, "run_times": ["one phase's search with PET-MAD, and its r²SCAN+rVV10 relaxations in our DFT code, 3 runs (96 atoms): 59 to 86 s each on 4 vCPUs (AMD EPYC).", "r²SCAN+rVV10 single points in our DFT code with a vacancy on each distinct site, and relaxations with steps from PET-MAD, 12 runs (92 to 95 atoms): 2,001 to 2,633 s each on 4 vCPUs (AMD EPYC).", "r²SCAN+rVV10 relaxations and responses to fields and strains, for 3 phases, in our DFT code (92 atoms): 253 s on one H200.", "the phases relaxed again in r²SCAN, in our DFT code, with steps from PET-MAD (92 atoms): 681 s on 4 vCPUs (AMD EPYC).", "r²SCAN relaxations and responses to fields and strains, for 3 phases, in our DFT code (92 atoms): 129 s on one H200.", "the phases relaxed again in PBEsol, in our DFT code, with steps from PET-MAD (92 atoms): 351 s on 4 vCPUs (AMD EPYC).", "PBEsol relaxations and responses to fields and strains, for 3 phases, in our DFT code (92 atoms): 114 s on one H200.", "the phases relaxed again in LDA, in our DFT code, with steps from PET-MAD (92 atoms): 417 s on 4 vCPUs (AMD EPYC).", "LDA relaxations and responses to fields and strains, for 3 phases, in our DFT code (92 atoms): 107 s on one H200.", "HSE06 relaxations and responses to fields and strains, for 3 phases, in our DFT code (92 atoms): 497 s on one H100."]}